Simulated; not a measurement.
{"formula": "CaScAs", "space_group": "I4/mmm", "property": "electric field gradients and quadrupole couplings", "method": {"name": "r²SCAN", "program": "dft", "known_error": "In our tests on 74 crystals, none a known magnet or with a U, 83 quadrupole couplings lay typically 10% from the measured ones, but small ones can be far off, and in four salts with nearly degenerate d orbitals Fe's Mössbauer splittings were mostly 1.6 to 3 times too large."}, "notes": ["The gradients are for atoms at rest. Vzz is the tensor's principal value of largest size. A coupling is the size of eQVzz/h, for the isotope's tabulated quadrupole moment Q (Stone, IAEA, INDC(NDS)-0833, 2021).", "The gradients are those of the magnetic state, whose order, uneven filling of the orbitals or slight distortion can give a site a gradient or an asymmetry that the structure's symmetry forbids. Where it makes a site's atoms differ, the largest is given. An NQR line leaves out the hyperfine field of that order, which would split it.", "The remaining notes are on the crystal's structure and ground state.", "r²SCAN can give a metal moments that are too large, or that the real one lacks, and can choose the wrong order."], "caution": "Some of these results are doubtful; see the notes after them.", "structure": {"cell": {"a": 4.311, "c": 15.37}, "sites": [["Ca", "4e", 0, 0, 0.1751], ["Sc", "4c", 0, 0.5, 0], ["As", "4e", 0, 0, 0.3732]], "relaxed_in": "r²SCAN", "starting_structure": "a calculated one, made by putting other elements into a structure from the Materials Project or the Crystallography Open Database and relaxing it with the learned potential PET-OMat"}, "values": {"sites": {"Ca": {"Vzz_1e21_V_per_m2": -1.94, "asymmetry": 0.0, "isotope": "43Ca", "quadrupole_coupling_size_MHz": 1.92, "highest_NQR_line_MHz": 0.411}, "Sc": {"Vzz_1e21_V_per_m2": -3.95, "asymmetry": 0.51, "isotope": "45Sc", "quadrupole_coupling_size_MHz": 21.0, "highest_NQR_line_MHz": 4.38}, "As": {"Vzz_1e21_V_per_m2": -0.87, "asymmetry": 0.0, "Vzz_axis": "along c (towards a neighbouring Ca)", "isotope": "75As", "quadrupole_coupling_size_MHz": 6.52, "highest_NQR_line_MHz": 3.26}}}, "ground_state": {"method": "r²SCAN", "program": "dft", "energy_above_hull_meV_per_atom": 14, "magnetic_order": "ferromagnetic", "kind_of_order_is_decided_in_this_method": false}, "notes_on_the_results": {"notes": ["By Löwdin's projections, As's p orbital along the axis of Vzz holds 1.43 electrons, and the two across it 1.42 each on average. These counts move charge from anions to cations, so they compare only between sites with like neighbours, and to about 0.03 electron. In our tests an imbalance of under 0.2 electron followed the gradient poorly.", "At Ca and Sc, a coarser mesh of k-points may change the gradient by up to a quarter, or by 0.04 × 10²¹ V/m² where it is small.", "The remaining notes are on the crystal's structure and ground state.", "The magnetic order is undecided, since the lowest states are too close to rank with confidence."]}, "run_times": {"this_property": ["r²SCAN single point with electric field gradients, 2 runs (6 atoms, spin-polarised): 25 s (1,728 k-points) and 37 s (3,087 k-points) on 16 vCPUs (AMD EPYC).", "r²SCAN single point (6 atoms, 784 k-points, spin-polarised): 41 s on 4 vCPUs (AMD EPYC).", "Together these used 19 vCPU-minutes."]}}